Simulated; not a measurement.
{"formula": "Sr2SiO4", "space_group": "P2_1/c", "property": "point defect", "of": {"defect": "Sm on Sr's site", "site": ["Sr", "4e", 0.0296, 0.0004, 0.3026]}, "method": {"name": "HSE06 supercell at one k-point, with the atoms relaxed from where r²SCAN left them after a search in PBEsol, and corrected for its size, with r²SCAN's changes of energy in a larger supercell of 252 atoms, with the 4f electrons of Sm held in the core, as many as Sm³⁺ has", "program": "VASP 6.6.1, with our DFT code for the band gap and the permittivities, and pydefect 0.10.1 for the correction", "known_error": "This sort of defect wasn't checked systematically, but donors' levels deeper than 0.1 eV were 0.3 eV from measured ones on average, and anion vacancies' 0.5 eV; any level at which the 4f shell of Sm gains or loses an electron is missing, and so is any charge that needs one; those tests had no larger supercell and no relaxation in the hybrid."}, "notes": ["Only the nearest neighbours are listed, so longer bonds may be left out. An element's sites are numbered in the order in which the structure lists them.", "The remaining notes are on the crystal's structure and ground state.", "The gap in r²SCAN is typically 20 to 30% too narrow, by our tests."], "caution": "Some of these results are doubtful; see the notes after them.", "values": {"host_band_gap_eV": 6.34, "stable_charges": null, "transition_levels": [{"charges": "+1/0", "above_valence_band_eV": null, "below_conduction_band_eV": null}, {"charges": "0/-1", "above_valence_band_eV": null, "below_conduction_band_eV": null}, {"charges": "-1/-2", "above_valence_band_eV": null, "below_conduction_band_eV": null}]}, "structure": {"cell": {"a": 5.672, "b": 7.089, "c": 11.007, "beta": 117.84}, "sites": [["Sr", "4e", 0.0296, 0.0004, 0.3026], ["Sr", "4e", 0.3135, 0.1579, 0.0767], ["Si", "4e", 0.3394, 0.7212, 0.0812], ["O", "4e", 0.155, 0.6773, 0.6411], ["O", "4e", 0.2428, 0.6817, 0.4291], ["O", "4e", 0.2908, 0.0042, 0.5699], ["O", "4e", 0.3459, 0.2307, 0.8222]], "relaxed_in": "r²SCAN", "starting_structure": "a calculated one from the Materials Project"}, "ground_state": {"method": "r²SCAN", "program": "our DFT code", "energy_above_hull_meV_per_atom": 0, "magnetic_order": "none"}, "notes_on_the_results": {"notes": ["Charges from +1 to −3 were calculated, in a supercell of 112 atoms whose images lie 12.1 Å apart. There, at one mean-value k-point, away from Γ, VASP relaxed 63 defect structures with PBEsol, and then, with r²SCAN, the best at each charge that the defect held. A relaxation stops, often at its first step in the second functional, once it is predicted to gain under 4 meV more in the first or 8 meV in the second, and that gain is counted. One that runs out of steps may have up to 50 meV left. The size correction (after Kumagai and Oba) uses a static permittivity of 9.8 to 14.8 by axis. Each of two sites of Sr had its own search through the charges. The numbers here are for the site Sr1, on which the defect costs least in r²SCAN, to within 0.05 eV, at a charge of 0.", "VASP then relaxed the perfect cell and six of the defect's structures in HSE06, on the same lattice. The perfect cell's atoms moved by up to 0.02 Å, which gained 0.04 eV, and the defect's structures were given the same moves beforehand. The valence-band top is the perfect cell's highest level, moved by r²SCAN's step from its k-point to the true top, and the gap of 6.3 eV is HSE06's by our DFT code.", "With r²SCAN, VASP also relaxed the states that are stable or nearly so in a larger supercell, of 252 atoms whose images lie 15.3 Å apart, and corrected them likewise. That changed their energies by −0.02 eV at +1 and −0.01 eV at 0. HSE06 wasn't run in that cell, and its energies at those charges are given the same changes.", "As the Fermi level rises through the gap, the defect's charge seems to go from +1 to 0, then −1, then −2. (+1/0) isn't settled: at a charge of 0, the study in r²SCAN, with self-interaction taken out, traps its electron, and the hybrid binds it less than that study does, and by under 0.6 eV if at all, starting from a structure from that study. Whatever that state's energy, the charges +1 and −1 cross 6.03 eV above the valence-band top and 0.31 eV below the conduction-band bottom, so the donor level is at least that deep. (0/−1) isn't settled: at a charge of 0, the study in r²SCAN, with self-interaction taken out, traps its electron, and the hybrid binds it less than that study does, and by under 0.6 eV if at all, starting from a structure from that study. The charge of −1 may not be stable at all, since the state at a charge of 0 may lie lower. (−1/−2) isn't settled, and came out 6.24 eV above the valence-band top and 0.10 eV below the conduction-band bottom.", "Counting from the valence-band top, the study from r²SCAN's energies, in the same gap, has (+1/0) at 5.20 eV. That study's energy at a charge of 0 isn't plain r²SCAN's, whose self-interaction tends to spread a carrier. The trapped electron's energy is taken from its orbital, as calculated in the same structure without that carrier. Not all of that study's levels are settled.", "At a charge of +1, it has 8 O at 2.39 to 2.61 Å, where Sr had 8 O at 2.52 to 2.77 Å. At a charge of −1, it has 7 O at 2.40 to 2.69 Å, where Sr had 8 O at 2.52 to 2.77 Å (of which 1 O is now 4.00 Å away), and one O atom has moved 1.2 Å away from the defect's site. At a charge of −2, with one unpaired electron and 58% of the atoms' spin on one Sm, it has 7 O at 2.43 to 2.90 Å and 1 Si at 2.89 Å, where Sr had 8 O at 2.52 to 2.77 Å (of which 1 O is now 4.07 Å away), and one O atom has moved 1.5 Å away from the defect's site.", "At a charge of −3 it can rearrange, but the best such structure that was found misses being stable by 0.25 eV where it comes nearest: it has 7 O at 2.24 to 2.56 Å, where Sr had 8 O at 2.52 to 2.77 Å (of which 1 O is now 3.89 Å away), and lies 0.3 Å off the site, and 2 O atoms have moved 1.2 to 1.4 Å off their sites.", "The defect's own relaxation in HSE06 gained 0.03 eV at +1, 0.04 eV at −1, 0.03 eV at −2 and 0.07 eV at −3. With self-interaction taken out, the study in r²SCAN traps an electron 1.13 eV from the conduction-band bottom, at a charge of 0. Methods can differ by half an eV or more on such a carrier, even on one structure.", "The 4f electrons of Sm are held in the core, so any band edge, level or trapping that they would bring is left out. That near the conduction-band bottom, and at so high a charge, (−1/−2) may not lie in the gap at all, given the error of the correction for the cell's size.", "The levels on the other site are only for information, and are from r²SCAN's energies in the first supercell, counted from HSE06's valence-band top. On Sr2 it costs 0.47 eV more in mid-gap, and has (+1/0) at 5.12 eV; (0/−1) unsettled at 6.32 eV.", "These further numbers aren't settled. A state at a charge of 0 isn't counted, since a carrier is bound less than in r²SCAN with its self-interaction taken out. If it is counted, then by HSE06's own states, at +1, 0, −1, −2 and −3, (+1/0) lies 0.44 eV below the conduction-band bottom, and (0/−1) lies 0.17 eV below the conduction-band bottom.", "No starting structure put a second electron into the first one's distortion, so a state with two may lie lower than any here, which would deepen its level or add one.", "HSE06 often makes so wide a gap too narrow, by a few tenths of an eV or, in the widest, by over 2 eV, so levels may lie further from one edge or both than is given, and one just inside the true gap may be missed."]}, "run_times": {"this_property": ["Our DFT code, r²SCAN single point (28 atoms, 24 k-points): 17 s on 4 vCPUs (AMD EPYC).", "Our DFT code, HSE06 single point with band energies (28 atoms, 18 k-points, bands at 6 k-points): 2.5 min on 16 vCPUs (AMD EPYC).", "Our DFT code, r²SCAN single point with band energies (28 atoms, 48 k-points, bands at 4 k-points): 12 s on 16 vCPUs (AMD EPYC).", "Our DFT code, r²SCAN DFPT Γ-point phonons, permittivity and Born charges with their ground state (28 atoms, 24 k-points, further k-points of its own for the field's response): 69 s on 16 vCPUs (AMD EPYC).", "pydefect, finite-size charge corrections, 82 runs: 2 to 5 s each on 4 vCPUs, summing to 3.2 min.", "Its runs, timed or not, include those on the perfect crystal, and the semilocal search for the defect's structures."]}}